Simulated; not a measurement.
{"formula": "Li3(NH)(NH2)", "space_group": "Pm", "property": "band gap", "method": {"name": "HSE06, without phonons or spin–orbit coupling, but for the values that name the coupling", "program": "dft", "known_error": "In our tests on 150 semiconductors to which it gave 1 to 4 eV, HSE06 missed the measured gap by 0.3 eV on average, and was up to about 1 eV too narrow in ionic ones."}, "notes": ["Coordinates of k are in the reciprocal axes of the conventional cell."], "structure": {"cell": {"a": 3.689, "b": 3.401, "c": 5.17, "beta": 89.65}, "sites": [["Li", "1a", 0, 0, 0], ["Li", "1a", 0.1625, 0, 0.5655], ["Li", "1b", 0.5069, 0.5, 0.9179], ["N", "1a", 0.4734, 0, 0.213], ["N", "1b", 0.0298, 0.5, 0.7685], ["H", "1b", 0.8618, 0.5, 0.6101], ["H", "2c", 0.5776, 0.2315, 0.3139]], "relaxed_in": "r²SCAN", "starting_structure": "a calculated one from the Materials Project"}, "values": {"band_gap_eV": 3.31, "gap_type": "indirect", "valence_top_at": "zone-boundary point k = (0.5, 0, 0.5)", "conduction_bottom_at": "Γ", "least_direct_gap_eV": 3.46, "least_direct_gap_at": "Γ", "band_gap_with_spin_orbit_eV": 3.31}, "ground_state": {"method": "r²SCAN", "program": "dft", "energy_above_hull_meV_per_atom": 22, "band_gap_eV": 2.42, "magnetic_order": "none"}, "notes_on_the_results": {"notes": ["Spin–orbit coupling doesn't change the gap in r²SCAN on this structure, and so is taken not to change HSE06's."]}, "run_times": {"this_property": ["HSE06 single point with band energies (8 atoms, 168 k-points, bands at 3 k-points): 8 s on 16 vCPUs (AMD EPYC).", "r²SCAN+SOC single point with band energies (8 atoms, 144 k-points, with a search for the band edges over many further k-points): 4 s on 16 vCPUs (AMD EPYC).", "Together these used 3.2 vCPU-minutes.", "Of these, the runs added for a study of the band edges with spin–orbit coupling (methods run: r²SCAN+SOC) used 64 vCPU-seconds.", "A calculation may also rest on runs that weren't added for it."]}}